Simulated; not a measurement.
{"formula": "MnPtSbO6", "space_group": "C2/c", "property": "lattice thermal conductivity", "of": {"temperature_K": 300}, "method": {"name": "the phonons' Boltzmann equation with three-phonon, four-phonon and isotope scattering but none by electrons or spins, and wave-like tunnelling between branches, on forces from r²SCAN+U", "program": "The DFT code, phono3py 4.13 and FourPhonon 1.3, with our own scripts for the force constants", "known_error": "In our test of r²SCAN near 300 K on 44 crystals that are bonded in three dimensions, it lay typically 13% above single crystals' measured values and 50% above polycrystals', and one in ten was off by a factor of 2. None of those was a metal or a magnet, or held hydrogen."}, "notes": ["The conductivity is a mean over directions, for the perfect lattice as it is at 0 K, whether or not that survives to this temperature.", "The force constants were fitted to the forces in 40 randomly displaced supercells, without the long-range forces of Born charges, which need a gap.", "The forces are those of the ferromagnetic state that was calculated, at 0 K. Heat that the spins carry is left out, and so is their scattering of phonons. That scattering would lower the lattice's part, above all where the spins are disordered.", "The strongest bonds set the cubic forces' share, which says little of a loosely held atom.", "The carriers' medians are weighted by the heat that each mode carries, and that of the free path needn't be the product of the other two. These medians follow whichever modes still carry the heat, so more scattering can raise them.", "The carriers' speed along a direction is only its part that way, and the figures that name no direction are of the mean.", "Branches are counted from the lowest at each wavevector.", "The phonons' mesh has 350 wavevectors, and a listed mode's share of the heat is that of all its equivalent wavevectors together. The modes nearest Γ also stand for the longer waves that the mesh misses, so their shares, and those of the lowest frequencies, depend on the mesh.", "Tunnelling between branches is in the conductivity, and is left out of the shares of the heat and of the medians.", "The crystal is taken as perfectly ordered, and any mixing of its elements on one kind of site, as in a solid solution, would usually lower the conductivity, and greatly if their masses differ widely.", "The heat capacity and the diffusivity too are the vibrations' alone.", "The supercells' electrons are smeared by 0.2 eV, which weakens any anomaly that comes from the Fermi surface.", "Wavevectors q are in the reciprocal axes of the conventional cell.", "The values leave out spin–orbit coupling.", "The remaining notes are on the crystal's structure and ground state.", "In our tests on oxides, the gap in r²SCAN with a U missed measured ones by 0.5 eV on average, and was about as often too wide as too narrow.", "r²SCAN+U can choose the wrong magnetic order, or give one to a crystal that really has none.", "With a U, an order of the d orbitals can distort a crystal far more than it really does."], "caution": "Some of these results are doubtful; see the notes after them.", "structure": {"cell": {"a": 5.242, "b": 8.72, "c": 8.745, "beta": 93.46}, "sites": [["Mn", "4a", 0, 0, 0], ["Pt", "4e", 0, 0.3287, 0.25], ["Sb", "4e", 0, 0.6634, 0.25], ["O", "8f", 0.1462, 0.4972, 0.1301], ["O", "8f", 0.1621, 0.1733, 0.6288], ["O", "8f", 0.1649, 0.1652, 0.1247]], "relaxed_in": "r²SCAN+U (U = 1.7 eV on Mn)", "starting_structure": "a calculated one from the Alexandria database"}, "values": {"conductivity_W_per_m_K": 13, "conductivity_by_axis_W_per_m_K": {"a": 15, "b": 15, "c": 7.1}, "principal_conductivities_W_per_m_K": [6.9, 15, 16], "isotopically_pure_conductivity_W_per_m_K": 13, "conductivity_in_100_nm_grains_W_per_m_K": 7.9, "conductivity_by_axis_within_one_100_nm_grain_W_per_m_K": {"a": 9.5, "b": 9.5, "c": 4.7}, "frequency_below_which_heat_is_carried_in_100_nm_grains_cm-1": {"50%": 98, "90%": 242}, "percent_of_heat_by_the_lowest_three_branches_in_100_nm_grains": 48, "lattice_thermal_diffusivity_mm2_per_s": 4.6, "isochoric_heat_capacity_MJ_per_m3_K": 2.75, "heat_carriers": {"median_free_path_nm": 44, "median_speed_km_per_s": 2.9, "median_lifetime_ps": 15, "percent_of_heat_capacity_that_carries_half_the_heat": 1.5}, "heat_carriers_along_the_best_direction": {"median_speed_km_per_s": 2.3, "median_lifetime_ps": 15, "percent_of_heat_capacity_that_carries_half_the_heat": 0.99}, "heat_carriers_along_the_worst_direction": {"median_speed_km_per_s": 1.6, "median_lifetime_ps": 15, "percent_of_heat_capacity_that_carries_half_the_heat": 0.71}, "frequency_below_which_heat_is_carried_cm-1": {"50%": 80, "90%": 205}, "percent_of_heat_by_frequency_cm-1": {"0 to 50": 26, "50 to 100": 39, "100 to 150": 20, "150 to 200": 5, "200 to 250": 5, "250 to 300": 2, "over 300": 4}, "percent_of_heat_by_branch": {"1": 16, "2": 28, "3": 17, "4": 7, "5": 7, "6": 5, "7 to 54": 20}, "modes_that_carry_the_most_heat": [{"branch": 3, "at": "q = (0, 1/5, 0)", "equivalent_wavevectors": 2, "frequency_cm-1": 49, "speed_km_per_s": 6.3, "lifetime_ps": 46, "percent_of_heat": 3.0}, {"branch": 2, "at": "q = (0, 1/5, 0)", "equivalent_wavevectors": 2, "frequency_cm-1": 27, "speed_km_per_s": 3.5, "lifetime_ps": 140, "percent_of_heat": 2.8}, {"branch": 2, "at": "q = (1/7, 1/5, 0)", "equivalent_wavevectors": 4, "frequency_cm-1": 46, "speed_km_per_s": 3.8, "lifetime_ps": 59, "percent_of_heat": 2.7}, {"branch": 2, "at": "q = (1/7, 0, 0)", "equivalent_wavevectors": 2, "frequency_cm-1": 30, "speed_km_per_s": 3.5, "lifetime_ps": 99, "percent_of_heat": 2.5}, {"branch": 3, "at": "q = (1/7, 0, 0)", "equivalent_wavevectors": 2, "frequency_cm-1": 58, "speed_km_per_s": 6.2, "lifetime_ps": 29, "percent_of_heat": 2.4}, {"branch": 3, "at": "q = (0, 0, 1/5)", "equivalent_wavevectors": 2, "frequency_cm-1": 37, "speed_km_per_s": 4.9, "lifetime_ps": 53, "percent_of_heat": 2.1}, {"branch": 3, "at": "q = (1/7, 1/5, 0)", "equivalent_wavevectors": 4, "frequency_cm-1": 72, "speed_km_per_s": 5.7, "lifetime_ps": 18, "percent_of_heat": 1.9}, {"branch": 2, "at": "q = (0, 1/5, 1/5)", "equivalent_wavevectors": 4, "frequency_cm-1": 35, "speed_km_per_s": 4.1, "lifetime_ps": 37, "percent_of_heat": 1.8}], "heat_capacity_weighted_anharmonic_linewidth_percent_of_frequency": 0.84, "cubic_forces_at_classical_thermal_displacements_percent_of_harmonic": 14, "four_phonon_percent_of_heat_carrying_phonons_scattering": 3, "tunnelling_percent_of_conductivity": 3}, "ground_state": {"method": "r²SCAN+U", "program": "dft", "energy_above_hull_meV_per_atom": 86, "magnetic_order": "ferromagnetic"}, "notes_on_the_results": {"notes": ["The direction of the lowest principal value lies 9° from c.", "In r²SCAN+U the crystal has no gap, or one of under 0.1 eV. Heat that electrons carry, which is most of a good metal's, is left out, and so is their scattering of phonons. In our test, InAs, InSb and black phosphorus, whose calculated gaps are under 0.1 eV, came within 13% of their measured conductivities. Cu, TiC and θ-TaN came within 15% of the lattice's part in published calculations that have that scattering, but W was 4 times as high. Al was about 2 to 3.5 times as high as published even without it. TiN, HfN, TaC and NbC, which were checked for their high values, were 4 to 9 times as high as published lattice parts.", "The conductivity would be 4% higher without four-phonon scattering, and 1% lower in the relaxation-time approximation.", "Our own correction for the longest sound waves, which phono3py's mesh samples poorly, gives 12% of the conductivity.", "The grains' walls are taken to scatter every phonon. The conductivity in grains includes 0.36 W/(m K) of tunnelling, which was calculated again with the walls' scattering added to the modes' widths. The values by axis within one grain include tunnelling.", "By the fitted force constants, the lowest optical mode at Γ is 82 cm⁻¹, moving the atoms mostly along a, with 50% of its kinetic energy on Pt, 30% on Sb and 19% on O; and the lowest mode of the waves that double the cell, at q = (0, 0, 1/2), is 49 cm⁻¹, with 44% of its kinetic energy on Pt, 28% on Sb and 20% on O. A mode can be low because its atoms are heavy, so these shares needn't show which atom is held most loosely.", "A separate calculation of its harmonic spectrum, by frozen waves, found no imaginary mode at its own wavevectors.", "The remaining notes are on the crystal's structure and ground state.", "The crystal's relaxation began in space group P-31c with 18 atoms in the primitive cell, and didn't keep that symmetry.", "Another structure of this formula, one built by analogy with a form of PtCrSbO₆, in space group Pc, lies 69 meV per atom below the crystal."]}, "run_times": {"this_property": ["Drawing of randomly displaced supercells: 3 s on 4 vCPUs (AMD EPYC).", "r²SCAN+U single point, 44 runs (spin-polarised): from 94 s (108 atoms, 18 k-points) to 21 min (180 atoms, 32 k-points) on 16 vCPUs, summing to 4.5 h.", "phono3py and FourPhonon, phonon Boltzmann transport with three-phonon scattering and randomly sampled four-phonon processes, after a fit of force constants to given forces (18 atoms, 350 three-phonon q-points): 4.3 min on 16 vCPUs (Intel Xeon).", "Together these used 73 vCPU-hours."]}}